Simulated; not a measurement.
{"formula": "Cu2ZnSiTe3S", "space_group": "Cm", "property": "Seebeck coefficient against doping and temperature", "of": {"carriers": "electrons"}, "method": {"name": "Boltzmann equation at a constant relaxation time, on r²SCAN's bands with spin–orbit coupling", "program": "The DFT code and BoltzTraP2 26.3.1", "known_error": "In our tests on 18 doped crystals with gaps under 1 eV in r²SCAN, it missed 76 measured coefficients by 24 μV/K in the median, and nine in ten by under 100."}, "notes": ["BoltzTraP2 interpolated the bands from 402 k-points that symmetry leaves distinct, and misses further points near the edges by about 1 meV.", "The undoped values hang on the gap, and the coefficient above all on the assumption that electrons and holes have the same relaxation time. At 300 K they hold only for a perfect crystal, since a real one's defects can outnumber so few carriers.", "Each mass is that of one parabolic band with as many electrons and the same conductivity or Seebeck coefficient. Those are of the electrons alone, and count the undoped crystal's own among them.", "The values without an axis are for grains of all orientations side by side. In so low a symmetry the axes are the conductivity's principal ones, which are found anew at each doping and temperature.", "While one sign of carrier conducts, the coefficient depends on how the relaxation time changes with energy, and not on its length. The second set of values has scattering in proportion to the density of states, which in doped crystals missed measurements by more, nearly always falling short, and sometimes had the wrong sign.", "Doping only moves the Fermi level in the static crystal's bands, which is crude at 10²¹ per cm³. Phonon drag and polarons are left out, and whether the crystal can be so doped or so heated isn't calculated.", "The remaining notes are on the crystal's structure and ground state.", "r²SCAN puts Cu's and Ag's filled d levels too high, so such a compound's gap is typically 0.6 to 1.1 eV too narrow, and can close."], "caution": "Some of these results are doubtful; see the notes after them.", "values": {"net_doping_per_cm3": [1e+18, 1e+19, 1e+20, 1e+21], "seebeck_coefficient_microvolt_per_K": {"300 K": [-327, -150, -56, null], "600 K": [-412, -247, -111, null], "900 K": [-187, -299, -164, null]}, "seebeck_coefficient_with_scattering_by_density_of_states_microvolt_per_K": {"300 K": [-270, -101, -18, null], "600 K": [-352, -173, -38, null], "900 K": [-276, -219, -66, null]}, "seebeck_coefficient_by_axis_microvolt_per_K": {"best conducting": {"300 K": [-330, -153, -58, null], "600 K": [-412, -251, -116, null], "900 K": [-148, -303, -172, null]}, "second": {"300 K": [-325, -147, -55, null], "600 K": [-419, -241, -107, null], "900 K": [-189, -300, -158, null]}, "third": {"300 K": [-324, -148, -53, null], "600 K": [-406, -244, -106, null], "900 K": [-276, -290, -152, null]}}, "conductivity_over_relaxation_time_1e18_per_ohm_m_s": {"300 K": [0.1, 0.97, 8.5, null], "600 K": [0.097, 0.91, 8.1, null], "900 K": [0.29, 0.88, 7.5, null]}, "conductivity_over_relaxation_time_by_axis_1e18_per_ohm_m_s": {"best conducting": {"300 K": [0.14, 1.4, 13, null], "600 K": [0.14, 1.3, 12, null], "900 K": [0.45, 1.3, 12, null]}, "second": {"300 K": [0.081, 0.78, 6.4, null], "600 K": [0.076, 0.71, 6.1, null], "900 K": [0.22, 0.66, 5.5, null]}, "third": {"300 K": [0.079, 0.75, 6.3, null], "600 K": [0.075, 0.7, 6.0, null], "900 K": [0.2, 0.66, 5.5, null]}}, "undoped_seebeck_coefficient_microvolt_per_K": {"300 K": -142, "600 K": -124, "900 K": -108}, "undoped_seebeck_coefficient_with_scattering_by_density_of_states_microvolt_per_K": {"300 K": -470, "600 K": -339, "900 K": -263}, "undoped_seebeck_coefficient_by_axis_microvolt_per_K": {"best conducting": {"300 K": 91, "600 K": -22, "900 K": -54}, "second": {"300 K": -308, "600 K": -164, "900 K": -122}, "third": {"300 K": -586, "600 K": -340, "900 K": -224}}, "undoped_conductivity_over_relaxation_time_1e18_per_ohm_m_s": {"300 K": 7.5e-05, "600 K": 0.026, "900 K": 0.26}, "undoped_conductivity_over_relaxation_time_by_axis_1e18_per_ohm_m_s": {"best conducting": {"300 K": 0.00012, "600 K": 0.042, "900 K": 0.42}, "second": {"300 K": 5.6e-05, "600 K": 0.02, "900 K": 0.2}, "third": {"300 K": 4.4e-05, "600 K": 0.016, "900 K": 0.17}}, "undoped_carriers_of_each_sign_per_cm3": {"300 K": 430000000000000.0, "600 K": 1.8e+17, "900 K": 2.1e+18}, "fermi_level_above_the_conduction_band_bottom_eV": {"300 K": [-0.03, 0.05, 0.23, null], "600 K": [-0.12, 0.01, 0.21, null], "900 K": [-0.17, -0.06, 0.17, null]}, "conductivity_mass_in_electron_masses": {"300 K": [0.28, 0.29, 0.33, null], "600 K": [0.3, 0.31, 0.35, null], "900 K": [0.33, 0.34, 0.37, null]}, "seebeck_mass_in_electron_masses": {"300 K": [0.27, 0.28, 0.41, null], "600 K": [0.32, 0.33, 0.44, null], "900 K": [0.39, 0.4, 0.5, null]}, "highest_power_factor_over_relaxation_time_1e10_W_per_m_K2_s": {"300 K": 4.4, "600 K": 16, "900 K": 30}, "doping_at_that_power_factor_per_cm3": {"300 K": 6e+20, "600 K": 7e+20, "900 K": 7e+20}, "seebeck_coefficient_at_that_power_factor_microvolt_per_K": {"300 K": -34, "600 K": -63, "900 K": -90}, "with_a_coefficient_of_at_least_100_microvolt_per_K": {"highest_power_factor_over_relaxation_time_1e10_W_per_m_K2_s": {"300 K": 2.3, "600 K": 11, "900 K": 29}, "doping_at_that_power_factor_per_cm3": {"300 K": 2e+19, "600 K": 1e+20, "900 K": 5e+20}, "seebeck_coefficient_at_that_power_factor_microvolt_per_K": {"300 K": -101, "600 K": -101, "900 K": -101}}, "gap_of_these_bands_eV": 0.49}, "structure": {"cell": {"a": 8.15, "b": 8.236, "c": 7.008, "beta": 124.71}, "sites": [["Cu", "4b", 0, 0.2234, 0], ["Zn", "2a", 0.4683, 0, 0.4627], ["Si", "2a", 0.0046, 0, 0.4626], ["Te", "2a", 0.6222, 0, 0.2084], ["Te", "4b", 0.12, 0.2422, 0.7334], ["S", "2a", 0.1074, 0, 0.2331]], "relaxed_in": "r²SCAN", "starting_structure": "a calculated one from the Open Quantum Materials Database"}, "ground_state": {"method": "r²SCAN", "program": "dft", "energy_above_hull_meV_per_atom": 48, "magnetic_order": "none"}, "notes_on_the_results": {"notes": ["The undoped crystal's own electrons and holes change the coefficient by 10 μV/K or more up to 10¹⁸ per cm³ at 600 K and up to 10¹⁹ at 900 K, and the second set's often at heavier doping and lower temperature too. Those values hang on the gap, and on giving electrons and holes the same relaxation time. r²SCAN usually makes a gap too narrow. HSE06 gives these bands a gap of 1.02 eV.", "The bands have a gap of 0.49 eV, against a gap of 0.56 eV without spin–orbit coupling.", "Within 0.3 eV of their bottom, the conduction bands have minima at the zone-boundary point k = (1, 0, −0.5) (one valley) and at Γ (one valley, 0.15 eV higher). Here k is in the reciprocal axes of the conventional cell. Valleys with a barrier of under 15 meV between them count as one.", "A null Seebeck coefficient at one doping is where the Fermi level would lie over 0.5 eV beyond the gap, which wasn't calculated.", "The highest power factor is sought among the dopings of 10¹⁷ to 10²¹ per cm³ that give the coefficient the carriers' own sign, and leave the Fermi level within 0.5 eV of the gap. At 300 and 600 K it is still rising at one of those limits. At 300, 600 and 900 K its coefficient is under 100 μV/K in size, so the carriers' own conduction of heat would leave a poor thermoelectric."]}, "run_times": {"this_property": ["r²SCAN+SOC single point with band energies, 4 runs (8 atoms, 100 k-points): from 21 s (bands at 37 k-points) to 67 s (bands at 192 k-points) on 16 vCPUs (AMD EPYC), summing to 2.6 min.", "BoltzTraP2, band interpolation and Boltzmann transport (8 atoms, 12 bands, 402 irreducible k-points): 22 s on 4 vCPUs (AMD EPYC).", "BoltzTraP2, band interpolation and search for valleys (8 atoms, 12 bands, 402 irreducible k-points): 18 s on 4 vCPUs (AMD EPYC).", "Together these used 45 vCPU-minutes."]}}